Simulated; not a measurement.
{"formula": "Zr3GeP", "space_group": "Cmcm", "property": "orbital make-up of the electronic states", "method": {"name": "r²SCAN, with Löwdin's projections of the states", "program": "our DFT code", "known_error": "In our tests on 61 crystals, our DFT code and VASP agreed within 0.05 eV on a centre and 1 point on a share nine times in ten, but another choice of orbitals often changes a share by 10 to 60% of itself, and typically moves a centre by 0.1 eV, or by 0.3 for an early metal's d and 0.7 for a metal's p."}, "notes": ["Our DFT code projects the states on free atoms' orbitals, made orthogonal by Löwdin's method, and our own script averages over energy, so counts and shares are approximate.", "A shell's centre is the mean energy of the middle 80% of its filled states, over all its element's atoms, and its marks are the means around their 10% and 90% points. Its count includes its share of the bonds, so a formally empty shell has one too.", "Energies are from the Fermi level, and states are counted down to −17 eV. A shell may have gaps between its marks, so its centre is a mean and needn't be a level. Weight in a distant band can pull a mark far out, and the centre too.", "Densities of states are of both spins, and are converged to about 5%, except beside narrow peaks and in dips. Those at the Fermi level are averaged over about 0.1 eV, so beside a steep edge they take in its tail.", "The rest of the states lies in shells that aren't named, such as most elements' outer s, or in no orbital, as between the atoms. Most metals' empty p shells aren't projected on, so their neighbours' counts and shares take in part of that weight."], "values": {"filled_shells": {"Zr 4d": {"electrons_per_atom": 3.1, "centre_eV": -2.1, "lower_mark_eV": -6.2, "upper_mark_eV": -0.4}, "Ge 4s": {"electrons_per_atom": 1.4, "centre_eV": -8.75, "lower_mark_eV": -9.1, "upper_mark_eV": -7.1}, "Ge 4p": {"electrons_per_atom": 3.1, "centre_eV": -2.56, "lower_mark_eV": -4.3, "upper_mark_eV": -1.3}, "P 3p": {"electrons_per_atom": 3.6, "centre_eV": -4.05, "lower_mark_eV": -5.1, "upper_mark_eV": -2.6}}, "states_at_the_fermi_level_per_eV_per_atom": 0.66, "mean_states_per_eV_per_atom_in_ranges_from_the_fermi_level": {"−1.5 to 0 eV": 0.71, "−0.3 to 0 eV": 0.64, "0 to 0.3 eV": 0.55, "0 to 1.5 eV": 0.52}, "shares_at_the_fermi_level_percent": {"Zr 4d": 86, "Ge 4p": 4, "P 3p": 2, "the rest": 8}, "states_at_the_fermi_level_per_eV_per_atom_of_its_element": {"Zr 4d": 0.94, "Ge 4s": 0.015, "Ge 4p": 0.11, "P 3p": 0.072}}, "structure": {"cell": {"a": 3.736, "b": 11.469, "c": 9.379}, "sites": [["Zr", "4c", 0, 0.07, 0.25], ["Zr", "8f", 0, 0.3574, 0.0645], ["Ge", "4c", 0, 0.7452, 0.25], ["P", "4a", 0, 0, 0]], "relaxed_in": "r²SCAN", "starting_structure": "a calculated one from the Open Quantum Materials Database"}, "ground_state": {"method": "r²SCAN", "program": "our DFT code", "energy_above_hull_meV_per_atom": 78, "magnetic_order": "none"}, "notes_on_the_results": {"notes": ["Within 1.5 eV of the Fermi level the density of states, per eV and atom and averaged over about 0.1 eV, is highest (0.95) at −0.90 eV. It stays above half of that from −1.48 to +0.28 eV. Within 1.5 eV of the Fermi level it is lowest (0.35) at +0.55 eV."]}, "run_times": {"this_property": ["Our DFT code, r²SCAN single point with density of states (10 atoms, 400 k-points, 2,527-point k-mesh for the density of states): 46 s on 16 vCPUs (Intel Xeon)."]}}